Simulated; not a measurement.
{"formula": "NiCoMnF6", "space_group": "P4_2nm", "property": "electronic permittivity and Born charges", "method": {"name": "HSE06 perturbation theory, with the ions held, on the structure from r²SCAN+U (U = 2.4 eV on Ni, 2.3 eV on Co and 1.7 eV on Mn), in its magnetic order", "program": "dft", "known_error": "In our tests of HSE06 on 15 magnetic insulators, beside four in which it gave no value or didn't finish, the electronic permittivity was typically 6% from the measured one, and no crystal's mean error was much over 10%, except in two compounds of Eu, whose values were 20 and 51% too high."}, "notes": ["The indices and the reflectance, at normal incidence, hold well below the gap and above the vibrations, and the polarisability is by Clausius and Mossotti's relation. A single permittivity is a mean over directions, and the single index and the reflectance follow from the mean electronic permittivity. The principal indices are listed lowest first, and the birefringence is their spread.", "Tensors have x along a and y in the plane of a and b, and a Born tensor is that of the atom at its site's listed position, with a row for each direction of the field. An element's sites are numbered in the structure's order.", "The structure's stability wasn't tested in HSE06.", "The remaining notes are on the crystal's structure and ground state.", "In our tests on five chlorides and bromides, the gap in r²SCAN with a U was up to 1.5 eV too narrow. We have tested no fluoride, whose gap may be several eV too narrow.", "r²SCAN+U can choose the wrong magnetic order, or give one to a crystal that really has none."], "values": {"electronic_permittivity": 2.39, "refractive_index": 1.55, "principal_refractive_indices": [1.537, 1.537, 1.563], "birefringence": 0.026, "reflectance_below_the_gap": 0.046, "electronic_polarisability_Å3_per_formula_unit": 8.15, "electronic_permittivity_tensor": [[2.36, 0, 0], [0, 2.36, 0], [0, 0, 2.44]], "born_charges_e": [{"site": "Ni", "mean": 2.16, "tensor": [[2.08, -0.18, 0], [-0.18, 2.08, 0], [0, 0, 2.31]]}, {"site": "Co", "mean": 2.24, "tensor": [[2.19, -0.19, 0], [-0.19, 2.19, 0], [0, 0, 2.32]]}, {"site": "Mn", "mean": 2.38, "tensor": [[2.29, -0.15, 0], [-0.15, 2.29, 0], [0, 0, 2.55]]}, {"site": "F1", "mean": -1.12, "tensor": [[-1.06, -0.41, -0.01], [-0.41, -1.06, -0.01], [0, 0, -1.25]]}, {"site": "F2", "mean": -1.14, "tensor": [[-1.12, -0.45, 0.04], [-0.45, -1.12, 0.04], [0.03, 0.03, -1.18]]}, {"site": "F3", "mean": -1.12, "tensor": [[-1.11, -0.46, -0.04], [-0.46, -1.11, -0.04], [-0.02, -0.02, -1.16]]}]}, "structure": {"cell": {"a": 4.753, "c": 9.537}, "sites": [["Ni", "2a", 0, 0, 0], ["Co", "2a", 0, 0, 0.334], ["Mn", "2a", 0, 0, 0.6665], ["F", "4c", 0.1892, 0.1892, 0.1642], ["F", "4c", 0.1987, 0.1987, 0.8402], ["F", "4c", 0.202, 0.202, 0.4963]], "relaxed_in": "r²SCAN+U (U = 2.4 eV on Ni, 2.3 eV on Co and 1.7 eV on Mn)", "starting_structure": "a calculated one from the Alexandria database"}, "ground_state": {"method": "r²SCAN+U", "program": "dft", "energy_above_hull_meV_per_atom": 3, "magnetic_order": "antiferromagnetic"}, "run_times": {"this_property": ["HSE06 single point (18 atoms, 18 k-points, spin-polarised): 2.4 min on 16 vCPUs (Intel Xeon).", "HSE06 DFPT permittivity and Born charges with their ground state (18 atoms, 18 k-points, further k-points of its own for the field's response, spin-polarised): 12 min on 16 vCPUs (Intel Xeon).", "Together these used 3.7 vCPU-hours."]}}